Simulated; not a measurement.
{"formula": "Cs3TlCo2F8", "space_group": "P-3m1", "property": "refractive index and optical absorption", "method": {"name": "r²SCAN+U by independent particles, moved to HSE06's gap, without excitons, local fields, phonons or spin–orbit coupling", "program": "dft", "known_error": "We have no test on magnets, and in our tests on 54 other crystals with direct gaps over 1.2 eV, it missed the refractive index measured below the gap by 3% on average."}, "notes": ["In a magnet one shift for all transitions is crude, and those within an ion's own shell, which colour many such crystals, are missing. If p, d or f levels of Tl form a band edge, spin–orbit coupling mixes them, which can brighten a weak or forbidden transition, though not one that parity forbids, and can shrink the spread between polarisations.", "Spin–orbit coupling, which is left out, narrows the band gap by an estimated 0.09 eV, and may move the onsets by as much.", "The onsets share the error of HSE06's gap. In our tests on 44 magnetic insulators of 3d metals, HSE06 missed the measured gap, mostly an edge of absorption, by 0.7 eV on average, and was usually too wide.", "The remaining notes are on the crystal's structure and ground state.", "In our tests on five chlorides and bromides, the gap in r²SCAN with a U was up to 1.5 eV too narrow. We have tested no fluoride, whose gap may be several eV too narrow.", "r²SCAN+U can choose the wrong magnetic order, or give one to a crystal that really has none."], "caution": "Some of these results are doubtful; see the notes after them.", "values": {"refractive_index_at_long_wavelengths": 1.55, "electronic_permittivity": 2.42, "refractive_index_at_589_nm": 1.57, "refractive_index_at_589_nm_by_polarisation": {"across c": 1.57, "along c": 1.58}, "birefringence_at_long_wavelengths": 0.009, "birefringence_at_589_nm": 0.008, "abbe_number": 45, "onset_of_direct_absorption_at_1_per_μm_eV": 5.15, "onset_above_band_gap_eV": 0.06, "onset_of_direct_absorption_at_10_per_μm_eV": 5.79, "direct_absorption_at_589_nm_per_μm": 0, "efficiency_of_an_ideal_solar_cell_0.5_μm_thick_by_direct_absorption_percent": 0.0}, "structure": {"cell": {"a": 6.461, "c": 8.469}, "sites": [["Cs", "1a", 0, 0, 0], ["Cs", "2d", "1/3", "2/3", 0.3538], ["Tl", "1b", 0, 0, 0.5], ["Co", "2d", "1/3", "2/3", 0.806], ["F", "2d", "1/3", "2/3", 0.0279], ["F", "6i", 0.1779, 0.8221, 0.7076]], "relaxed_in": "r²SCAN+U (U = 2.3 eV on Co)", "starting_structure": "a calculated one from the Alexandria database"}, "ground_state": {"method": "r²SCAN+U", "program": "dft", "energy_above_hull_meV_per_atom": 86, "magnetic_order": "antiferromagnetic"}, "notes_on_the_results": {"notes": ["Every transition is moved up by 0.94 eV, which makes the least direct gap 5.11 eV, as in HSE06. That is also its band gap, to within 0.02 eV.", "The transition across r²SCAN+U's least direct gap, at A, is forbidden or nearly so: its Kane energy 2|p|²/m is under 0.01 eV. The first transition at that point whose mean Kane energy is 1 eV or more lies 1.39 eV higher.", "Some polarisation reaches 1 per μm at 5.14 eV, but from 5.27 to 5.47 eV none does, and only at 5.48 eV do they all. By axis, it is first reached at 5.14 eV across c and 5.47 eV along c. In between, the strongest absorption falls back to 0.00 per μm, at 5.37 eV.", "Up to 12 eV, the mean ε₂, smoothed by 0.1 eV, has 5 peaks, of which the lowest in energy and the most prominent are 1.4 at 6.2 eV, 1.6 at 6.9 eV, 1.2 at 8.2 eV and 1.5 at 9.4 eV.", "A weaker band lies below the main absorption, and the onset at 1 per μm may be either's."]}, "run_times": {"this_property": ["HSE06 single point with band energies (14 atoms, 18 k-points, bands at 4 k-points, spin-polarised): 53 s on 16 vCPUs (Intel Xeon).", "r²SCAN+U single point with independent-particle optics (14 atoms, 144 k-points, 133 bands, k·p interpolation between the k-points, spin-polarised): 6.7 min on 4 vCPUs (Intel Xeon).", "r²SCAN+U single point with independent-particle optics (14 atoms, 144 k-points, 1 k-point for the optics, 41 empty bands, spin-polarised): 57 s on 16 vCPUs (Intel Xeon).", "Together these used 56 vCPU-minutes."]}}